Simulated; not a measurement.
{"formula": "Y4PdPt3", "space_group": "Pmm2", "property": "Bader charges", "method": {"name": "r²SCAN, with Bader's analysis of the density", "program": "our DFT code", "known_error": "In our tests on over 100 crystals, our DFT code's and VASP's mean charges of an element differed by 0.01 e in the median, and by about 0.3 e at most, in perchlorates, where our DFT code's match a calculation with all the electrons."}, "notes": ["Sites are numbered by element in the order of the structure's list, and are given only where an element's atoms differ by 0.05 e or more.", "A Bader charge is not an oxidation state: in a salt it's usually smaller, and in an alloy it also counts how the atoms share the space.", "Our own script averages the atoms' charges, and gives any maximum of the density on a bond between two like atoms of a non-metal or metalloid to those atoms.", "Electrons between the atoms, as in an electride, count as an atom's unless the density has a maximum there.", "The values leave out spin–orbit coupling."], "caution": "The crystal's structure or ground state is in some doubt; see the notes after the results.", "values": {"mean_charges_e": {"Y": 1.73, "Pd": -1.47, "Pt": -1.81}, "charges_of_unlike_sites_e": {"Y1": 1.73, "Y2": 1.75, "Y3": 1.73, "Y4": 1.69, "Pt1": -1.86, "Pt2": -1.78, "Pt3": -1.79}, "mean_basin_volumes_Å3": {"Y": 15.4, "Pd": 27.2, "Pt": 29.6}}, "structure": {"cell": {"a": 3.774, "b": 4.48, "c": 10.492}, "sites": [["Y", "1a", 0, 0, 0], ["Y", "1b", 0, 0.5, 0.2735], ["Y", "1c", 0.5, 0, 0.4951], ["Y", "1d", 0.5, 0.5, 0.7729], ["Pd", "1a", 0, 0, 0.7212], ["Pt", "1b", 0, 0.5, 0.5513], ["Pt", "1c", 0.5, 0, 0.2221], ["Pt", "1d", 0.5, 0.5, 0.0467]], "relaxed_in": "r²SCAN", "starting_structure": "a calculated one from the Alexandria database"}, "ground_state": {"method": "r²SCAN", "program": "our DFT code", "energy_above_hull_meV_per_atom": 9, "magnetic_order": "none"}, "notes_on_the_results": {"notes": ["The remaining notes are on the crystal's structure and ground state.", "The crystal lies 9 meV per atom above another structure of this formula, one from OQMD in space group Pm."]}, "run_times": {"this_property": ["Our DFT code, r²SCAN single point with Bader charges (8 atoms, 504 k-points): 32 s on 4 vCPUs (AMD EPYC)."]}}